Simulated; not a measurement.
{"formula": "CrSbO5", "space_group": "C2/c", "property": "altermagnetism and spin splitting", "method": {"name": "r²SCAN+U (U = 1 eV on Cr)", "program": "dft", "known_error": "Its classing of a given order agreed with a second analysis for all 137 antiferromagnets in our tests, so it is as sure as the calculated order and structure."}, "notes": ["These values belong to the calculated collinear order, which may well not be the real one, and another order would have others.", "In the calculated order, spins are opposed in all of the Cr–Cr pairs at 4.12 Å and in none at 4.59 Å. The real crystal's pattern can be another.", "The values leave out spin–orbit coupling.", "The remaining notes are on the crystal's structure and ground state.", "r²SCAN+U can choose the wrong magnetic order, or give one to a crystal that really has none."], "structure": {"cell": {"a": 6.821, "b": 8.603, "c": 7.157, "beta": 112.81}, "sites": [["Cr", "4e", 0, 0.3328, 0.25], ["Sb", "4a", 0, 0, 0], ["O", "4e", 0, 0.9167, 0.25], ["O", "8f", 0.0971, 0.2103, 0.1213], ["O", "8f", 0.1915, 0.4429, 0.421]], "relaxed_in": "r²SCAN+U (U = 1 eV on Cr)", "starting_structure": "a calculated one from the Open Quantum Materials Database"}, "values": {"is_altermagnet": false, "largest_spin_moment_within_a_sphere_μB": 0.76}, "ground_state": {"method": "r²SCAN+U", "program": "dft", "energy_above_hull_meV_per_atom": 120, "magnetic_order": "antiferromagnetic"}, "notes_on_the_results": {"notes": ["It isn't an altermagnet, since a translation takes one spin's atoms to the other's, which makes the two spins' bands the same at every k-point. None of the orders that were searched is one.", "The remaining notes are on the crystal's structure and ground state.", "In our tests on oxides of tetravalent or pentavalent Cr, so narrow a gap in r²SCAN with a U was typically a quarter of HSE06's. So it may be several times too narrow, though the only one that we could set against measurement was too wide."]}}